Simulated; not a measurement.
{"series": "Ions by the loss of O from Hf(O)X, in the gas", "what_changes": "the ligand X", "about": "These values are gathered from the members' own records, and the series may have further members that aren't given here. A pair of members is compared in the methods that have both. The methods disagree on it if two put it in opposite orders, each by more than any stated margin, and it's otherwise too close to tell if one is within that margin. Signs are counted likewise. A percentage is null where the mean size is within the margin. Agreement between methods doesn't show that they're right.", "quantities": [{"quantity": "the threshold at 0 K of dissociative attachment, with the electron on what is lost, in eV", "methods_and_checks": ["A threshold is the least energy that an electron has to bring for the parts at rest, with no barrier or resonance calculated, and a negative one means that the step gives out energy. Single points in PySCF, in a triple-zeta basis with diffuse functions (quadruple zeta for CCSD(T)), on ωB97X-D3(BJ) structures, with a shared spin–orbit shift and, unless the value is vertical, zero-point energy. A member may never have been made. Each ion has the lowest form that any start reached. Other isomers weren't searched for, and may lie lower. Thresholds of attachment aren't checked against measurements."], "members": [{"member": "e⁻ + Hf(O)H → HfH + O⁻ (X = H)", "ωB97M-V": 6.14, "PBE0-D3(BJ)": 6.46, "r²SCAN-D4": 6.6, "B2GP-PLYP-D3(BJ)": 6.58, "CCSD(T)": 6.33}, {"member": "e⁻ + HfOF → HfF + O⁻ (X = F)", "ωB97M-V": 5.58, "PBE0-D3(BJ)": 5.93, "r²SCAN-D4": 6.17, "B2GP-PLYP-D3(BJ)": 6.02, "CCSD(T)": 5.81}, {"member": "e⁻ + HfOCl → HfCl + O⁻ (X = Cl)", "note": "In the reference determinant of B2GP-PLYP-D3(BJ), HfCl is a mixture of spins (⟨S²⟩ is 0.90, against 0.75 for a pure doublet), which makes B2GP-PLYP-D3(BJ) less sure.", "ωB97M-V": 5.83, "PBE0-D3(BJ)": 6.17, "r²SCAN-D4": 6.4, "B2GP-PLYP-D3(BJ)": 6.29, "CCSD(T)": 6.06}, {"member": "e⁻ + HfOBr → HfBr + O⁻ (X = Br)", "note": "In the reference determinant of B2GP-PLYP-D3(BJ), HfBr is a mixture of spins (⟨S²⟩ is 0.94, against 0.75 for a pure doublet), which makes B2GP-PLYP-D3(BJ) less sure.", "ωB97M-V": 5.89, "PBE0-D3(BJ)": 6.22, "r²SCAN-D4": 6.45, "B2GP-PLYP-D3(BJ)": 6.35, "CCSD(T)": 6.12}, {"member": "e⁻ + HfOI → HfI + O⁻ (X = I)", "note": "In the reference determinant of B2GP-PLYP-D3(BJ), HfI is a mixture of spins (⟨S²⟩ is 1.01, against 0.75 for a pure doublet), which makes B2GP-PLYP-D3(BJ) less sure.", "ωB97M-V": 6.0, "PBE0-D3(BJ)": 6.31, "r²SCAN-D4": 6.53, "B2GP-PLYP-D3(BJ)": 6.46, "CCSD(T)": 6.21}, {"member": "e⁻ + HfO(OH) → Hf(OH) + O⁻ (X = OH, hydroxo)", "ωB97M-V": 5.69, "PBE0-D3(BJ)": 6.03, "r²SCAN-D4": 6.26, "B2GP-PLYP-D3(BJ)": 6.12, "CCSD(T)": 5.9}], "agreement": {"margin": 0.05, "all methods": {"on_each_member's_sign": {"agree": 6, "disagree": 0}, "on_each_pair's_order": {"agree": 14, "disagree": 0, "too_close_to_tell": 1}}, "PBE0-D3(BJ) against ωB97M-V": {"on_each_member's_sign": {"agree": 6, "disagree": 0}, "on_each_pair's_order": {"agree": 14, "disagree": 0, "too_close_to_tell": 1}, "mean_difference": 0.332, "mean_absolute_difference_as_percent_of_the_mean_size": 5.7, "mean_absolute_difference_in_changes_between_members_as_percent_of_their_mean_size": 7.1}, "r²SCAN-D4 against ωB97M-V": {"on_each_member's_sign": {"agree": 6, "disagree": 0}, "on_each_pair's_order": {"agree": 14, "disagree": 0, "too_close_to_tell": 1}, "mean_difference": 0.547, "mean_absolute_difference_as_percent_of_the_mean_size": 9.3, "mean_absolute_difference_in_changes_between_members_as_percent_of_their_mean_size": 20.6}, "B2GP-PLYP-D3(BJ) against ωB97M-V": {"on_each_member's_sign": {"agree": 6, "disagree": 0}, "on_each_pair's_order": {"agree": 15, "disagree": 0}, "mean_difference": 0.448, "mean_absolute_difference_as_percent_of_the_mean_size": 7.7, "mean_absolute_difference_in_changes_between_members_as_percent_of_their_mean_size": 6.1}, "CCSD(T) against ωB97M-V": {"on_each_member's_sign": {"agree": 6, "disagree": 0}, "on_each_pair's_order": {"agree": 15, "disagree": 0}, "mean_difference": 0.217, "mean_absolute_difference_as_percent_of_the_mean_size": 3.7, "mean_absolute_difference_in_changes_between_members_as_percent_of_their_mean_size": 7.4}}}, {"quantity": "the threshold at 0 K of dissociative ionisation, in eV", "methods_and_checks": ["A threshold is the least energy that an electron has to bring for the parts at rest, with no barrier or resonance calculated, and a negative one means that the step gives out energy. Single points in PySCF, in a triple-zeta basis with diffuse functions (quadruple zeta for CCSD(T)), on ωB97X-D3(BJ) structures, with a shared spin–orbit shift and, unless the value is vertical, zero-point energy. A member may never have been made. Each ion has the lowest form that any start reached. Other isomers weren't searched for, and may lie lower. The check that follows covers only the members that are marked as within it. On 16 measured thresholds of dissociative ionisation (of halomethanes, three hydrides and three carbonyls), ωB97M-V is off by a mean of 0.25 eV (2.1%), which passes the limit of 3% that was set beforehand, as do its trends."], "members": [{"member": "e⁻ + Hf(O)H → HfH⁺ + O + 2 e⁻ (X = H)", "note": "In ωB97M-V, HfH⁺ is a mixture of spins (⟨S²⟩ is 0.50, against 0.00 for a pure singlet), and no energy is corrected for that.", "ωB97M-V": 14.38, "PBE0-D3(BJ)": 14.57, "r²SCAN-D4": 14.87, "B2GP-PLYP-D3(BJ)": 14.7, "CCSD(T)": 14.58}, {"member": "e⁻ + HfOF → HfF⁺ + O + 2 e⁻ (X = F)", "note": "In ωB97M-V, HfF⁺ is a mixture of spins (⟨S²⟩ is 0.38, against 0.00 for a pure singlet), and no energy is corrected for that.", "ωB97M-V": 14.19, "PBE0-D3(BJ)": 14.41, "r²SCAN-D4": 14.67, "B2GP-PLYP-D3(BJ)": 14.54, "CCSD(T)": 14.42}, {"member": "e⁻ + HfOCl → HfCl⁺ + O + 2 e⁻ (X = Cl)", "note": "In ωB97M-V, HfCl⁺ is a mixture of spins (⟨S²⟩ is 0.39, against 0.00 for a pure singlet), and no energy is corrected for that.", "ωB97M-V": 14.29, "PBE0-D3(BJ)": 14.45, "r²SCAN-D4": 14.72, "B2GP-PLYP-D3(BJ)": 14.63, "CCSD(T)": 14.52}, {"member": "e⁻ + HfOBr → HfBr⁺ + O + 2 e⁻ (X = Br)", "note": "In ωB97M-V, HfBr⁺ is a mixture of spins (⟨S²⟩ is 0.40, against 0.00 for a pure singlet), and no energy is corrected for that.", "ωB97M-V": 14.29, "PBE0-D3(BJ)": 14.43, "r²SCAN-D4": 14.69, "B2GP-PLYP-D3(BJ)": 14.61, "CCSD(T)": 14.52}, {"member": "e⁻ + HfOI → HfI⁺ + O + 2 e⁻ (X = I)", "note": "In ωB97M-V, HfI⁺ is a mixture of spins (⟨S²⟩ is 0.43, against 0.00 for a pure singlet), and no energy is corrected for that.", "ωB97M-V": 14.31, "PBE0-D3(BJ)": 14.41, "r²SCAN-D4": 14.66, "B2GP-PLYP-D3(BJ)": 14.58, "CCSD(T)": 14.49}, {"member": "e⁻ + HfO(OH) → Hf(OH)⁺ + O + 2 e⁻ (X = OH, hydroxo)", "note": "In ωB97M-V, Hf(OH)⁺ is a mixture of spins (⟨S²⟩ is 0.22, against 0.00 for a pure singlet), and no energy is corrected for that.", "ωB97M-V": 13.58, "PBE0-D3(BJ)": 13.82, "r²SCAN-D4": 14.13, "B2GP-PLYP-D3(BJ)": 13.93, "CCSD(T)": 13.79}], "agreement": {"margin": 0.05, "all methods": {"on_each_member's_sign": {"agree": 6, "disagree": 0}, "on_each_pair's_order": {"agree": 9, "disagree": 0, "too_close_to_tell": 6}}, "PBE0-D3(BJ) against ωB97M-V": {"on_each_member's_sign": {"agree": 6, "disagree": 0}, "on_each_pair's_order": {"agree": 9, "disagree": 0, "too_close_to_tell": 6}, "mean_difference": 0.175, "mean_absolute_difference_as_percent_of_the_mean_size": 1.2, "mean_absolute_difference_in_changes_between_members_as_percent_of_their_mean_size": 22.2}, "r²SCAN-D4 against ωB97M-V": {"on_each_member's_sign": {"agree": 6, "disagree": 0}, "on_each_pair's_order": {"agree": 9, "disagree": 0, "too_close_to_tell": 6}, "mean_difference": 0.45, "mean_absolute_difference_as_percent_of_the_mean_size": 3.2, "mean_absolute_difference_in_changes_between_members_as_percent_of_their_mean_size": 30.3}, "B2GP-PLYP-D3(BJ) against ωB97M-V": {"on_each_member's_sign": {"agree": 6, "disagree": 0}, "on_each_pair's_order": {"agree": 11, "disagree": 0, "too_close_to_tell": 4}, "mean_difference": 0.325, "mean_absolute_difference_as_percent_of_the_mean_size": 2.3, "mean_absolute_difference_in_changes_between_members_as_percent_of_their_mean_size": 11.7}, "CCSD(T) against ωB97M-V": {"on_each_member's_sign": {"agree": 6, "disagree": 0}, "on_each_pair's_order": {"agree": 12, "disagree": 0, "too_close_to_tell": 3}, "mean_difference": 0.213, "mean_absolute_difference_as_percent_of_the_mean_size": 1.5, "mean_absolute_difference_in_changes_between_members_as_percent_of_their_mean_size": 8.3}}}, {"quantity": "the threshold at 0 K of dissociative attachment, with the electron on what remains, in eV", "methods_and_checks": ["A threshold is the least energy that an electron has to bring for the parts at rest, with no barrier or resonance calculated, and a negative one means that the step gives out energy. Single points in PySCF, in a triple-zeta basis with diffuse functions (quadruple zeta for CCSD(T)), on ωB97X-D3(BJ) structures, with a shared spin–orbit shift and, unless the value is vertical, zero-point energy. A member may never have been made. Each ion has the lowest form that any start reached. Other isomers weren't searched for, and may lie lower. Thresholds of attachment aren't checked against measurements."], "members": [{"member": "e⁻ + Hf(O)H → HfH⁻ + O (X = H)", "ωB97M-V": 7.39, "PBE0-D3(BJ)": 7.37, "r²SCAN-D4": 7.58, "B2GP-PLYP-D3(BJ)": 7.72, "CCSD(T)": 7.42}, {"member": "e⁻ + HfOF → HfF⁻ + O (X = F)", "ωB97M-V": 7.06, "PBE0-D3(BJ)": 7.08, "r²SCAN-D4": 7.36, "B2GP-PLYP-D3(BJ)": 7.35, "CCSD(T)": 7.09}, {"member": "e⁻ + HfOCl → HfCl⁻ + O (X = Cl)", "ωB97M-V": 6.97, "PBE0-D3(BJ)": 7.03, "r²SCAN-D4": 7.29, "B2GP-PLYP-D3(BJ)": 7.3, "CCSD(T)": 7.07}, {"member": "e⁻ + HfOBr → HfBr⁻ + O (X = Br)", "ωB97M-V": 6.81, "PBE0-D3(BJ)": 6.88, "r²SCAN-D4": 7.15, "B2GP-PLYP-D3(BJ)": 7.15, "CCSD(T)": 6.92}, {"member": "e⁻ + HfOI → HfI⁻ + O (X = I)", "ωB97M-V": 6.66, "PBE0-D3(BJ)": 6.75, "r²SCAN-D4": 7.01, "B2GP-PLYP-D3(BJ)": 7.02, "CCSD(T)": 6.78}, {"member": "e⁻ + HfO(OH) → Hf(OH)⁻ + O (X = OH, hydroxo)", "note": "In ωB97M-V, Hf(OH)⁻ slid away from the electronic state that it started in.", "ωB97M-V": 7.32, "PBE0-D3(BJ)": 7.31, "r²SCAN-D4": 7.56, "B2GP-PLYP-D3(BJ)": 7.61, "CCSD(T)": 7.34}], "agreement": {"margin": 0.05, "all methods": {"on_each_member's_sign": {"agree": 6, "disagree": 0}, "on_each_pair's_order": {"agree": 13, "disagree": 0, "too_close_to_tell": 2}}, "PBE0-D3(BJ) against ωB97M-V": {"on_each_member's_sign": {"agree": 6, "disagree": 0}, "on_each_pair's_order": {"agree": 14, "disagree": 0, "too_close_to_tell": 1}, "mean_difference": 0.035, "mean_absolute_difference_as_percent_of_the_mean_size": 0.6, "mean_absolute_difference_in_changes_between_members_as_percent_of_their_mean_size": 15.7}, "r²SCAN-D4 against ωB97M-V": {"on_each_member's_sign": {"agree": 6, "disagree": 0}, "on_each_pair's_order": {"agree": 14, "disagree": 0, "too_close_to_tell": 1}, "mean_difference": 0.29, "mean_absolute_difference_as_percent_of_the_mean_size": 4.1, "mean_absolute_difference_in_changes_between_members_as_percent_of_their_mean_size": 21.3}, "B2GP-PLYP-D3(BJ) against ωB97M-V": {"on_each_member's_sign": {"agree": 6, "disagree": 0}, "on_each_pair's_order": {"agree": 14, "disagree": 0, "too_close_to_tell": 1}, "mean_difference": 0.323, "mean_absolute_difference_as_percent_of_the_mean_size": 4.6, "mean_absolute_difference_in_changes_between_members_as_percent_of_their_mean_size": 9.5}, "CCSD(T) against ωB97M-V": {"on_each_member's_sign": {"agree": 6, "disagree": 0}, "on_each_pair's_order": {"agree": 14, "disagree": 0, "too_close_to_tell": 1}, "mean_difference": 0.0683, "mean_absolute_difference_as_percent_of_the_mean_size": 1.0, "mean_absolute_difference_in_changes_between_members_as_percent_of_their_mean_size": 15.4}}}]}